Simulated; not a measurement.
{"formula": "Ba2CaTeO6", "space_group": "Fm-3m", "property": "lattice thermal conductivity", "of": {"temperature_K": 300}, "method": {"name": "the phonons' Boltzmann equation with three-phonon, four-phonon and isotope scattering, and wave-like tunnelling between branches, on forces from r²SCAN", "program": "Our DFT code, phono3py 4.13 and FourPhonon 1.3, with our own scripts for the force constants", "known_error": "In our test of r²SCAN near 300 K on 44 crystals that are bonded in three dimensions, it lay typically 13% above single crystals' measured values and 50% above polycrystals', and one in ten was off by a factor of 2."}, "notes": ["The crystal is taken as perfectly ordered, and any mixing of its elements on one kind of site, as in a solid solution, would usually lower the conductivity, and greatly if their masses differ widely.", "The conductivity is a mean over directions, for the perfect lattice as it is at 0 K, whether or not that survives to this temperature.", "The force constants were fitted to the forces in 52 randomly displaced supercells, with Born charges found by perturbation theory in our DFT code with r²SCAN.", "The strongest bonds set the cubic forces' share, which says little of a loosely held atom.", "The carriers' medians are weighted by the heat that each mode carries, and that of the free path needn't be the product of the other two. These medians follow whichever modes still carry the heat, so more scattering can raise them.", "Branches are counted from the lowest at each wavevector.", "The phonons' mesh has 729 wavevectors, and a listed mode's share of the heat is that of all its equivalent wavevectors together. The modes nearest Γ also stand for the longer waves that the mesh misses, so their shares, and those of the lowest frequencies, depend on the mesh. The four-phonon rates are sampled at random, so the lifetime and share of a mode that is scattered mostly that way can be far off.", "Tunnelling between branches is in the conductivity, and is left out of the shares of the heat and of the medians.", "Wavevectors q are in the reciprocal axes of the conventional cell.", "The values leave out spin–orbit coupling.", "The remaining notes are on the crystal's structure and ground state.", "The gap in r²SCAN is typically 20 to 30% too narrow, by our tests."], "values": {"conductivity_W_per_m_K": 3.4, "isotopically_pure_conductivity_W_per_m_K": 3.4, "conductivity_in_100_nm_grains_W_per_m_K": 2.8, "frequency_below_which_heat_is_carried_in_100_nm_grains_cm-1": {"50%": 89, "90%": 275}, "percent_of_heat_by_the_lowest_three_branches_in_100_nm_grains": 31, "lattice_thermal_diffusivity_mm2_per_s": 1.5, "isochoric_heat_capacity_MJ_per_m3_K": 2.24, "heat_carriers": {"median_free_path_nm": 8.8, "median_speed_km_per_s": 2.9, "median_lifetime_ps": 3.5, "percent_of_heat_capacity_that_carries_half_the_heat": 2.7}, "frequency_below_which_heat_is_carried_cm-1": {"50%": 79, "90%": 264}, "percent_of_heat_by_frequency_cm-1": {"0 to 50": 23, "50 to 100": 39, "100 to 150": 25, "150 to 200": 2, "200 to 250": 0, "250 to 300": 5, "300 to 350": 0, "350 to 400": 1, "400 to 450": 4, "over 450": 2}, "percent_of_heat_by_branch": {"1": 13, "2": 17, "3": 2, "4": 23, "5": 5, "6": 4, "7 to 30": 36}, "modes_that_carry_the_most_heat": [{"branch": 4, "at": "q = (2/9, 0, 0)", "equivalent_wavevectors": 6, "frequency_cm-1": 52, "speed_km_per_s": 5.4, "lifetime_ps": 19, "percent_of_heat": 6.7}, {"branch": 4, "at": "q = (1/9, 1/9, 1/9)", "equivalent_wavevectors": 8, "frequency_cm-1": 43, "speed_km_per_s": 5.5, "lifetime_ps": 12, "percent_of_heat": 6.5}, {"branch": 4, "at": "q = (2/9, 2/9, 0)", "equivalent_wavevectors": 12, "frequency_cm-1": 68, "speed_km_per_s": 4.6, "lifetime_ps": 8.6, "percent_of_heat": 3.9}, {"branch": 4, "at": "q = (1/3, 1/9, 1/9)", "equivalent_wavevectors": 24, "frequency_cm-1": 79, "speed_km_per_s": 4.2, "lifetime_ps": 5.3, "percent_of_heat": 3.5}, {"branch": 1, "at": "q = (1/9, 1/9, 1/9)", "equivalent_wavevectors": 8, "frequency_cm-1": 27, "speed_km_per_s": 3.3, "lifetime_ps": 15, "percent_of_heat": 3.0}, {"branch": 2, "at": "q = (1/9, 1/9, 1/9)", "equivalent_wavevectors": 8, "frequency_cm-1": 27, "speed_km_per_s": 3.3, "lifetime_ps": 15, "percent_of_heat": 3.0}, {"branch": 2, "at": "q = (2/9, 2/9, 0)", "equivalent_wavevectors": 12, "frequency_cm-1": 43, "speed_km_per_s": 3.0, "lifetime_ps": 12, "percent_of_heat": 2.3}, {"branch": 2, "at": "q = (1/3, 1/9, 1/9)", "equivalent_wavevectors": 24, "frequency_cm-1": 47, "speed_km_per_s": 2.8, "lifetime_ps": 6.4, "percent_of_heat": 2.0}], "heat_capacity_weighted_anharmonic_linewidth_percent_of_frequency": 2.6, "that_linewidth_without_four_phonon_scattering_percent": 1.4, "cubic_forces_at_classical_thermal_displacements_percent_of_harmonic": 14, "four_phonon_percent_of_heat_carrying_phonons_scattering": 31, "tunnelling_percent_of_conductivity": 6}, "structure": {"cell": {"a": 8.41}, "sites": [["Ba", "8c", 0.25, 0.25, 0.25], ["Ca", "4a", 0, 0, 0], ["Te", "4b", 0.5, 0.5, 0.5], ["O", "24e", 0.2705, 0, 0]], "relaxed_in": "r²SCAN", "starting_structure": "a calculated one from the Open Quantum Materials Database"}, "ground_state": {"method": "r²SCAN", "program": "our DFT code", "energy_above_hull_meV_per_atom": 0, "magnetic_order": "none"}, "repeats": [{"of": "the phonons' Boltzmann equation", "report": ["Lattice thermal conductivity at 300 K: 3.40 W/(m K), as a mean over directions. phono3py solved the phonons' Boltzmann equation with three-phonon and isotope scattering, and FourPhonon's rates of four-phonon scattering. The force constants were fitted to the forces of VASP's r²SCAN in 52 randomly displaced supercells, with Born charges found by perturbation theory in our DFT code with r²SCAN. VASP repeated the displaced supercells, on our DFT code's structure, and its restoring forces differ by 1.1%. The whole fit was made again, to its forces alone.", "The heat capacity is 2.24 MJ/(m³ K). In displacements as large as classical thermal motion's, the cubic forces are 14% of the harmonic ones. The strongest bonds set that figure, which says little of a loosely held atom. Over all the modes, most of which carry little heat, the phonons' widths are on average 2.1% of their frequencies. Four-phonon collisions make 37% of the scattering of those that carry the heat.", "Half of the heat is carried by phonons below 90 cm⁻¹, and nine tenths below 271, in a spectrum that reaches 743 and whose widest gap runs from 469 to 593. Half is carried by free paths of over 7.1 nm, in modes that hold 4.2% of the heat capacity. Half is carried by phonons that are faster than 2.7 km/s, and half by those that live longer than 3.2 ps. These medians follow whichever modes still carry the heat, so more scattering can raise them.", "It would be 114% higher without four-phonon scattering, 1% higher with one isotope of each element, and 4% lower by relaxation times, which treat every collision as resisting the flow. The rise without four-phonon scattering is more than those collisions' share suggests, partly since it rests on modes with little other scattering, which are sampled coarsely. Tunnelling between modes gives 6% of it, or 0.20 W/(m K), which is left out of the shares of the heat above. Our own correction for the longest sound waves, which phono3py's mesh samples poorly, gives 8% of it. In grains of 100 nm, whose walls scatter every phonon, it is 2.96 W/(m K), or 87% as much. That includes 0.20 W/(m K) of tunnelling, which was calculated again with the walls' scattering added to the modes' widths. Tunnelling isn't calculated again for the mean values without four-phonon scattering and with one isotope of each element, but is held at 0.20 W/(m K).", "Any Born charges are our DFT code's, and the same programs solved the Boltzmann equation for both."], "run_times": {"this_calculation": ["phono3py and FourPhonon, phonon Boltzmann transport with three-phonon scattering and randomly sampled four-phonon processes, after a fit of force constants to given forces (10 atoms, 729 three-phonon q-points): 57 s on 16 vCPUs (AMD EPYC)."]}}], "notes_on_the_results": {"notes": ["The conductivity would be 82% higher without four-phonon scattering, and 6% lower in the relaxation-time approximation. The rise without four-phonon scattering is more than those collisions' share suggests, partly since it rests on modes with little other scattering, which are sampled coarsely.", "Our own correction for the longest sound waves, which phono3py's mesh samples poorly, gives 10% of the conductivity.", "The grains' walls are taken to scatter every phonon. The conductivity in grains includes 0.21 W/(m K) of tunnelling, which was calculated again with the walls' scattering added to the modes' widths.", "Tunnelling isn't calculated again for the mean values without four-phonon scattering and with one isotope of each element, but is held at 0.21 W/(m K).", "By the fitted force constants, the lowest optical mode at Γ is 30 cm⁻¹, with 100% of its kinetic energy on O; and the lowest mode of the waves that double the cell, at X, is 78 cm⁻¹, moving the atoms mostly along the wavevector, with 100% of its kinetic energy on Ba. Under 40 cm⁻¹ the fit can be off by tens of cm⁻¹, and can hide a weak instability. A mode can be low because its atoms are heavy, so these shares needn't show which atom is held most loosely.", "A separate calculation of its harmonic spectrum, by frozen waves, found no imaginary mode at its own wavevectors.", "The remaining notes are on the crystal's structure and ground state.", "The crystal's relaxation began in space group C2/m with 10 atoms in the primitive cell, and ended within 0.03 Å of the higher symmetry of space group Fm-3m."]}, "run_times": {"this_property": ["Our DFT code, r²SCAN single point, 46 runs: from 11 s (30 atoms, 2×2×2 k-mesh) to 29 s (40 atoms, 2×2×2 k-mesh) on 4 vCPUs (AMD EPYC), summing to 14 min.", "Our DFT code, r²SCAN single point, 10 runs (50 atoms): from 9 s to 14 s (both of those: 2×2×2 k-mesh) on 16 vCPUs (AMD EPYC), summing to 1.7 min.", "Our DFT code, r²SCAN DFPT permittivity and Born charges with their ground state (10 atoms, 4×4×4 k-mesh, further k-points of its own for the field's response): 10 s on 16 vCPUs (AMD EPYC).", "phono3py and FourPhonon, phonon Boltzmann transport with three-phonon scattering and randomly sampled four-phonon processes, after a fit of force constants to given forces (10 atoms, 729 three-phonon q-points): 48 s on 16 vCPUs (AMD EPYC)."]}}